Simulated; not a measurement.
{"material": "Pnma Ru₂Si(010) on P6/mmm MgB₂(10-11)", "family": "joints between two conductors", "design": {"substrate": "MgB2", "film": "Ru2Si", "fit": 1}, "method": "One abrupt interface between two stoichiometric slabs in vacuum, at 0 K, with the film strained to the substrate. Indices are on the axes of each space group's standard setting. Each crystal was relaxed beforehand in r²SCAN+rVV10 in VASP. The learned potential PET-MAD ranked its faces and endings, and with D3 chose the arrangement, and but for magnetic metals and some other magnets set the film's thinning and inner displacements and each slab's far face, which DFT holds as they are. r²SCAN+rVV10 in our DFT code (PAW, 480 eV, dipole correction) relaxed up to 6 Å on each side of the interface, and the same atoms of each slab alone, for up to three pairs of endings. The values are those of the pair with the highest work of separation less the cost of its two cuts, which is the potential's less what the bare slabs gain in DFT.", "check_against_measurements": {"summary": "The works were compared with published values for 30 pairs. The 6 pairs of solid elements, whose values rest on estimated surface energies, were 0.27 J/m² off (root mean square), but the 24 of a metal on a carbide, nitride or boride, mostly measured as liquid drops and then raised by 28% (the median by which the solid metals' calculated surface energies exceed their liquids' measured surface tensions), were 1.3 J/m² too high on average, and their differences hardly beat predicting none (1.15 against 1.26 J/m²). The work functions of 41 faces, nearly all of elements, were 0.31 eV off, and 0.11 eV too low on average. Works between other compounds, and the distance, are unchecked. About a fifth of the library was added after this comparison: most of its magnets, ordered alloys and semimetals, every crystal of over 24 atoms, and those with Pr, Nd or a noble gas.", "properties": {"work of separation": {"bar": "missed, with an error in a change of 1.18 J/m², against a bar of 0.45 and 1.44 for predicting no change", "least_change_taken_as_resolved": "1.45 J/m²"}, "contact potential": {"bar": "missed, with an error in a change of 0.41 eV, against a bar of 0.30 and 0.82 for predicting no change", "least_change_taken_as_resolved": "0.45 eV"}}}, "warnings": ["Nothing tests how far the two crystals would react in time, or whether this interface could be grown. Other faces, endings or oxygen contents can give very different values."], "substrate": {"formula": "MgB2", "space_group": "P6/mmm", "lattice_lengths_A": [3.068, 3.068, 3.491], "face": "(10-11)", "cells_in_the_ending": 1, "outer_planes_before_relaxing": "B, Mg at 0.4 Å, B at 0.7 Å, B at 2.1 Å", "on_the_relaxed_bare_face": "each element's outermost atom lies at a depth of 0.0 Å for B and 0.2 Å for Mg", "bare_work_function_eV": 3.62}, "film": {"formula": "Ru2Si", "space_group": "Pnma", "lattice_lengths_A": [5.26, 4.004, 7.383], "face": "(010)", "cells_in_the_ending": 1, "outer_planes_before_relaxing": "Ru₄Si₂, Ru₄Si₂ at 2.0 Å", "on_the_relaxed_bare_face": "each element's outermost atom lies at a depth of 0.0 Å for Ru and 0.0 Å for Si", "note": "The lattice lengths are the unstrained crystal's, and the bare levels the strained film's.", "bare_work_function_eV": 4.86}, "fit": "2 cells of Ru₂Si(010) on 6 of MgB₂(10-11), with [101] along [1-210], in 80.7 Å² and 180 atoms; the film is strained by +2.5% and +1.4% in the plane and −2.1% along its normal", "values": {"work_of_separation_J_per_m2": 3.59, "shortest_distance_across_A": 2.03, "contact_potential_eV": 1.24}, "standard_errors": {}, "definitions": {"work_of_separation_J_per_m2": "The energy to part the interface into two relaxed slabs, with the film still strained.", "shortest_distance_across_A": "The shortest distance between an atom of the substrate and one of the film.", "contact_potential_eV": "The film's work function less the substrate's, on the bare faces that join."}, "search": ["the learned potential PET-MAD, with D3's dispersion, relaxed 32 placings, and has a work of separation of 4.13 J/m² for this one", "MgB₂ ends, before relaxing and in one cell of its face, in B, Mg at 0.4 Å, B at 0.7 Å, B at 2.1 Å", "Ru₂Si ends, before relaxing and in one cell of its face, in Ru₄Si₂, Ru₄Si₂ at 2.0 Å"], "other_endings": [], "bonding": "shortest distance across 2.03 Å (Si–B, the film's atom first); contacts within 1.17 times their covalent radii and 0.7 Å of both atoms' shortest: Si–B 3.7 per nm² at 2.03–2.27 Å, Ru–B 22.3 per nm² at 2.11–2.63 Å, Ru–Mg 11.1 per nm² at 2.46–2.92 Å, Si–Mg 5.0 per nm² at 2.58–2.89 Å", "structure": {"cell_A": [[-9.203, 0.0, 0.0], [-3.068, -8.774, 0.0], [0.0, 0.0, 35.84]], "symbols": "B Mg B B Mg B B Mg B B Mg B B Mg B B Mg B B Mg B B Mg B B Mg B B Mg B B Mg B B Mg B B Mg B B Mg B B Mg B B Mg B B Mg B B Mg B B Mg B B Mg B B Mg B B Mg B B Mg B B Mg B B Mg B B Mg B B Mg B B Mg B B Mg B B Mg B B Mg B B Mg B B Mg B B Mg B B Mg B B Mg B Ru Ru Ru Ru Si Si Ru Ru Ru Ru Si Si Ru Ru Ru Ru Si Si Ru Ru Ru Ru Si Si Ru Ru Ru Ru Si Si Ru Ru Ru Ru Si Si Ru Ru Ru Ru Si Si Ru Ru Ru Ru Si Si Ru Ru Ru Ru Si Si Ru Ru Ru Ru Si Si Ru Ru Ru Ru Si Si Ru Ru Ru Ru Si Si", "substrate_atoms": 108, "positions_from_the_learned_potential_A": [[-7.67, -1.58, 6.69], [-6.14, -3.57, 6.82], [-6.13, -1.13, 7.03], [-6.13, -0.05, 8.6], [-7.67, -2.03, 9.04], [-6.14, -3.97, 9.28], [-6.13, -2.91, 10.71], [-6.14, -0.43, 11.08], [-7.67, -2.36, 11.41], [-7.67, -1.29, 12.82], [-6.14, -3.21, 13.14], [-6.12, -0.74, 13.53], [-7.7, -4.06, 14.82], [-7.69, -1.6, 15.23], [-6.17, -3.55, 15.54], [-6.21, -2.53, 16.98], [-7.74, -4.25, 17.1], [-7.83, -1.96, 17.7], [-4.6, -1.58, 6.69], [-3.07, -3.57, 6.82], [-3.07, -1.13, 7.03], [-3.07, -0.05, 8.6], [-4.6, -2.03, 9.04], [-3.07, -3.97, 9.28], [-3.07, -2.91, 10.71], [-3.07, -0.43, 11.08], [-4.6, -2.36, 11.41], [-4.6, -1.29, 12.82], [-3.08, -3.21, 13.13], [-3.07, -0.74, 13.53], [-4.63, -4.05, 14.84], [-4.6, -1.62, 15.25], [-3.1, -3.54, 15.53], [-3.15, -2.57, 17.01], [-4.63, -4.4, 17.17], [-4.69, -2.09, 17.7], [-9.2, -5.97, 6.69], [-7.67, -7.95, 6.82], [-7.67, -5.52, 7.03], [-7.67, -4.44, 8.6], [-9.2, -6.42, 9.04], [-7.67, -8.36, 9.28], [-7.67, -7.29, 10.71], [-7.67, -4.82, 11.08], [-9.2, -6.75, 11.41], [-9.2, -5.68, 12.82], [-7.66, -7.61, 13.18], [-7.68, -5.15, 13.48], [-9.15, -8.42, 14.96], [-9.19, -5.99, 15.21], [-7.62, -7.92, 15.73], [-7.57, -7.04, 17.51], [-6.12, -0.16, 17.25], [-9.1, -6.15, 17.75], [-1.53, -1.58, 6.69], [-9.21, -3.57, 6.82], [-9.2, -1.13, 7.03], [-9.2, -0.05, 8.6], [-1.54, -2.03, 9.04], [-9.2, -3.97, 9.28], [-9.2, -2.91, 10.71], [-9.2, -0.43, 11.08], [-1.53, -2.36, 11.41], [-1.53, -1.29, 12.82], [-9.21, -3.21, 13.12], [-9.19, -0.74, 13.52], [-1.56, -4.05, 14.82], [-1.55, -1.61, 15.23], [-9.25, -3.5, 15.49], [-9.29, -2.52, 16.96], [-1.57, -4.37, 17.12], [-1.59, -2.09, 17.82], [-6.13, -5.97, 6.69], [-4.61, -7.95, 6.82], [-4.6, -5.52, 7.03], [-4.6, -4.44, 8.6], [-6.14, -6.42, 9.04], [-4.6, -8.36, 9.28], [-4.6, -7.29, 10.71], [-4.6, -4.82, 11.08], [-6.14, -6.75, 11.41], [-6.14, -5.68, 12.82], [-4.6, -7.61, 13.16], [-4.61, -5.14, 13.49], [-6.12, -8.43, 14.98], [-6.12, -6.02, 15.25], [-4.57, -7.92, 15.63], [-4.5, -6.8, 17.05], [-2.97, -0.14, 17.34], [-5.95, -6.44, 18.04], [-3.07, -5.97, 6.69], [-10.74, -7.95, 6.82], [-10.74, -5.52, 7.03], [-10.74, -4.44, 8.6], [-3.07, -6.42, 9.04], [-10.74, -8.36, 9.28], [-10.74, -7.29, 10.71], [-10.74, -4.82, 11.08], [-3.07, -6.75, 11.41], [-3.07, -5.68, 12.82], [-10.72, -7.61, 13.16], [-10.74, -5.15, 13.48], [-3.03, -8.42, 14.93], [-3.07, -6.0, 15.2], [-10.68, -7.91, 15.63], [-10.59, -6.81, 17.11], [-3.09, -8.73, 17.3], [-2.94, -6.33, 17.62], [-3.13, -5.14, 29.02], [-5.12, -3.27, 29.03], [-5.86, -6.07, 29.15], [-9.46, -5.38, 29.15], [-7.91, -7.47, 29.14], [-7.5, -3.87, 29.14], [-9.56, -3.44, 27.14], [-7.62, -5.34, 27.13], [-6.99, -2.55, 27.23], [-3.18, -3.1, 27.23], [-4.75, -1.23, 27.22], [-5.14, -4.8, 27.23], [-3.11, -5.12, 25.26], [-5.14, -3.28, 25.25], [-5.7, -6.02, 25.24], [-9.56, -5.51, 25.23], [-7.89, -7.32, 25.24], [-7.65, -3.83, 25.24], [-9.58, -3.47, 23.32], [-7.63, -5.31, 23.31], [-6.98, -2.57, 23.28], [-3.08, -3.12, 23.3], [-4.82, -1.27, 23.3], [-5.02, -4.73, 23.35], [-3.19, -5.13, 21.31], [-5.05, -3.19, 21.49], [-5.81, -5.97, 21.48], [-9.61, -5.32, 21.23], [-8.06, -7.18, 21.36], [-7.5, -3.9, 21.24], [-9.43, -3.32, 19.12], [-7.56, -5.43, 19.25], [-6.57, -2.76, 19.22], [-3.12, -3.07, 19.22], [-4.68, -1.13, 19.48], [-5.17, -4.71, 19.68], [-6.2, -0.75, 29.02], [-11.25, -7.66, 29.03], [-8.93, -1.68, 29.15], [-3.33, -0.99, 29.15], [-1.78, -3.08, 29.14], [-4.43, -8.26, 29.14], [-6.49, -7.83, 27.14], [-1.48, -0.95, 27.13], [-3.92, -6.94, 27.23], [-9.32, -7.49, 27.23], [-10.88, -5.61, 27.22], [-8.2, -0.42, 27.23], [-6.18, -0.73, 25.26], [-11.27, -7.67, 25.25], [-8.77, -1.63, 25.24], [-3.43, -1.12, 25.23], [-1.76, -2.93, 25.24], [-4.58, -8.22, 25.24], [-6.56, -7.87, 23.28], [-1.4, -0.92, 23.28], [-3.89, -6.94, 23.31], [-9.37, -7.48, 23.27], [-10.97, -5.61, 23.24], [-8.13, -0.36, 23.26], [-6.18, -0.74, 21.3], [-11.35, -7.73, 21.21], [-8.73, -1.79, 21.36], [-3.3, -1.17, 21.4], [-1.72, -3.05, 21.25], [-4.65, -8.08, 21.39], [-6.63, -7.86, 19.58], [-1.34, -0.92, 19.58], [-4.16, -6.85, 19.28], [-9.41, -7.46, 19.3], [-11.14, -5.75, 19.43], [-7.91, -0.64, 19.45]], "relaxed_positions_A": [[-7.67, -1.58, 6.69], [-6.14, -3.57, 6.82], [-6.13, -1.13, 7.03], [-6.13, -0.05, 8.6], [-7.67, -2.03, 9.04], [-6.14, -3.97, 9.28], [-6.13, -2.91, 10.71], [-6.14, -0.43, 11.08], [-7.67, -2.36, 11.41], [-7.67, -1.29, 12.82], [-6.15, -3.21, 13.17], [-6.12, -0.76, 13.54], [-7.69, -4.08, 14.9], [-7.68, -1.6, 15.28], [-6.17, -3.57, 15.64], [-6.21, -2.52, 17.09], [-7.73, -4.28, 17.23], [-7.8, -1.94, 17.75], [-4.6, -1.58, 6.69], [-3.07, -3.57, 6.82], [-3.07, -1.13, 7.03], [-3.07, -0.05, 8.6], [-4.6, -2.03, 9.04], [-3.07, -3.97, 9.28], [-3.07, -2.91, 10.71], [-3.07, -0.43, 11.08], [-4.6, -2.36, 11.41], [-4.6, -1.29, 12.82], [-3.08, -3.21, 13.16], [-3.08, -0.76, 13.53], [-4.63, -4.06, 14.9], [-4.61, -1.62, 15.29], [-3.1, -3.54, 15.61], [-3.15, -2.59, 17.09], [-4.62, -4.43, 17.24], [-4.69, -2.09, 17.8], [-9.2, -5.97, 6.69], [-7.67, -7.95, 6.82], [-7.67, -5.52, 7.03], [-7.67, -4.44, 8.6], [-9.2, -6.42, 9.04], [-7.67, -8.36, 9.28], [-7.67, -7.29, 10.71], [-7.67, -4.82, 11.08], [-9.2, -6.75, 11.41], [-9.2, -5.68, 12.82], [-7.66, -7.61, 13.19], [-7.68, -5.15, 13.51], [-9.16, -8.44, 14.99], [-9.19, -6.01, 15.23], [-7.63, -7.95, 15.74], [-7.51, -6.96, 17.51], [-6.12, -0.09, 17.36], [-9.12, -6.36, 17.82], [-1.53, -1.58, 6.69], [-9.21, -3.57, 6.82], [-9.2, -1.13, 7.03], [-9.2, -0.05, 8.6], [-1.54, -2.03, 9.04], [-9.2, -3.97, 9.28], [-9.2, -2.91, 10.71], [-9.2, -0.43, 11.08], [-1.53, -2.36, 11.41], [-1.53, -1.29, 12.82], [-9.21, -3.21, 13.15], [-9.2, -0.77, 13.53], [-1.56, -4.07, 14.88], [-1.54, -1.63, 15.26], [-9.24, -3.54, 15.6], [-9.28, -2.56, 17.06], [-1.56, -4.41, 17.19], [-1.59, -2.12, 17.94], [-6.13, -5.97, 6.69], [-4.61, -7.95, 6.82], [-4.6, -5.52, 7.03], [-4.6, -4.44, 8.6], [-6.14, -6.42, 9.04], [-4.6, -8.36, 9.28], [-4.6, -7.29, 10.71], [-4.6, -4.82, 11.08], [-6.14, -6.75, 11.41], [-6.14, -5.68, 12.82], [-4.6, -7.61, 13.18], [-4.61, -5.13, 13.51], [-6.11, -8.46, 15.02], [-6.12, -6.03, 15.29], [-4.57, -7.95, 15.68], [-4.48, -6.83, 17.09], [-2.97, -0.16, 17.4], [-5.92, -6.47, 18.07], [-3.07, -5.97, 6.69], [-10.74, -7.95, 6.82], [-10.74, -5.52, 7.03], [-10.74, -4.44, 8.6], [-3.07, -6.42, 9.04], [-10.74, -8.36, 9.28], [-10.74, -7.29, 10.71], [-10.74, -4.82, 11.08], [-3.07, -6.75, 11.41], [-3.07, -5.68, 12.82], [-10.73, -7.61, 13.17], [-10.75, -5.14, 13.5], [-3.04, -8.46, 14.96], [-3.06, -6.01, 15.22], [-10.7, -7.92, 15.64], [-10.61, -6.81, 17.06], [-3.09, -8.77, 17.36], [-2.93, -6.38, 17.66], [-3.13, -5.2, 29.16], [-5.11, -3.33, 29.17], [-5.85, -6.13, 29.28], [-9.46, -5.44, 29.29], [-7.91, -7.53, 29.28], [-7.49, -3.93, 29.27], [-9.56, -3.5, 27.27], [-7.62, -5.39, 27.27], [-6.98, -2.61, 27.36], [-3.18, -3.16, 27.36], [-4.74, -1.29, 27.36], [-5.13, -4.86, 27.36], [-3.11, -5.18, 25.39], [-5.13, -3.34, 25.39], [-5.69, -6.08, 25.37], [-9.56, -5.56, 25.37], [-7.89, -7.38, 25.38], [-7.64, -3.89, 25.37], [-9.57, -3.49, 23.46], [-7.63, -5.36, 23.44], [-6.97, -2.65, 23.4], [-3.09, -3.16, 23.42], [-4.81, -1.29, 23.42], [-5.1, -4.76, 23.46], [-3.16, -5.18, 21.45], [-5.04, -3.27, 21.57], [-5.81, -6.02, 21.52], [-9.58, -5.36, 21.37], [-8.0, -7.24, 21.51], [-7.48, -4.0, 21.37], [-9.54, -3.39, 19.26], [-7.61, -5.51, 19.36], [-6.67, -2.77, 19.4], [-3.15, -3.18, 19.31], [-4.73, -1.14, 19.59], [-5.21, -4.72, 19.73], [-6.2, -0.81, 29.16], [-11.25, -7.72, 29.17], [-8.92, -1.74, 29.28], [-3.32, -1.05, 29.29], [-1.78, -3.14, 29.28], [-4.43, -8.32, 29.27], [-6.49, -7.89, 27.27], [-1.48, -1.01, 27.27], [-3.92, -6.99, 27.36], [-9.31, -7.55, 27.36], [-10.88, -5.67, 27.36], [-8.2, -0.47, 27.36], [-6.18, -0.79, 25.39], [-11.27, -7.73, 25.39], [-8.76, -1.69, 25.37], [-3.42, -1.18, 25.37], [-1.75, -2.99, 25.38], [-4.57, -8.28, 25.37], [-6.55, -7.9, 23.41], [-1.44, -0.95, 23.39], [-3.92, -6.95, 23.43], [-9.39, -7.53, 23.39], [-10.97, -5.64, 23.39], [-8.17, -0.44, 23.38], [-6.18, -0.82, 21.45], [-11.39, -7.83, 21.36], [-8.69, -1.91, 21.44], [-3.34, -1.21, 21.47], [-1.72, -3.06, 21.39], [-4.67, -8.12, 21.5], [-6.6, -7.89, 19.66], [-1.29, -0.91, 19.67], [-4.11, -6.84, 19.34], [-9.42, -7.49, 19.58], [-11.08, -5.66, 19.54], [-7.93, -0.66, 19.54]], "largest_force_eV_per_A": 0.061}, "run_times": ["structure search with the learned potential PET-MAD and D3 (180 atoms): 407 s on 16 vCPUs (AMD EPYC).", "r²SCAN+rVV10 relaxation of a slab in our DFT code, 3 runs (72 to 180 atoms): 73 to 257 s each on 16 vCPUs (AMD EPYC, Intel Xeon).", "r²SCAN+rVV10 single point of a slab in our DFT code, 3 runs (72 to 180 atoms): 49 to 284 s each on 16 vCPUs (AMD EPYC)."]}